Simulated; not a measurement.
{"formula": "YAgBr4", "space_group": "C2/m", "property": "relaxed structure and formation energy", "method": {"name": "r²SCAN+rVV10", "program": "dft", "known_error": "On layered crystals in our tests, it missed measured formation enthalpies by 0.08 eV per atom and volumes by 1.9% on average. Its competing phases and elements may have used any of our builds. Put on one zero, their energies agreed within 0.13 meV per atom in nine of ten, but about one magnetic run in fifty ended in another state."}, "notes": ["The hull is built from a list of measured and predicted phases of these elements, in the same method. Most of those were relaxed by a learned potential and then loosely by DFT, which in a few left the potential's cell as it was.", "In our tests the cohesive energies of 22 transition metals missed by 0.4 eV per atom on average, and a compound carries its elements' errors in proportion.", "A label such as Br1 counts that element's sites, in the structure's order.", "The formation energy is relative to fcc Ag, hcp Y (ferromagnetic in r²SCAN+rVV10, unlike the real metal; the moments lower that metal by about 40 meV per Y atom) and solid Br₂.", "Our list of phases has no other structure of this formula, so none was compared.", "r²SCAN+rVV10 puts Cu's and Ag's filled d levels too high, so such a compound's gap is typically 1 to 2 eV too narrow, and can close."], "values": {"formation_energy_eV_per_atom": -1.542, "energy_above_hull_meV_per_atom": 24, "cohesive_energy_eV_per_atom": 3.78, "band_gap_eV": 2.34, "gap_is_direct": true, "least_direct_gap_eV": 2.34, "density_g_per_cm3": 4.73, "volume_Å3_per_atom": 30.19, "magnetic_order": "none", "dimensions_of_bonding": 2, "is_polar": false, "nearest_neighbours_Å": {"Y–Br": 2.76, "Ag–Br": 2.82}, "neighbours": {"Ag": "6 Br (4 at 2.82 and 2 at 3.02 Å) [AgBr₆ octahedron, angles 87 to 93°]", "Y": "6 Br (2 at 2.76 and 4 at 2.83 Å) [YBr₆ octahedron, angles 87 to 93°]", "Br1": "2 Y at 2.83 Å and 1 Ag at 3.02 Å", "Br2": "1 Y at 2.76 Å and 2 Ag at 2.82 Å"}, "lowest_mixture_of_other_formulas": [{"formula": "YBr3", "space_group": "C2/m", "share_of_atoms": 0.667, "formation_energy_eV_per_atom": -2.13, "structure_is_from": "the Materials Project"}, {"formula": "AgBr", "space_group": "Fm-3m", "share_of_atoms": 0.333, "formation_energy_eV_per_atom": -0.436, "structure_is_from": "the Materials Project"}], "energy_above_that_mixture_meV_per_atom": 24}, "structure": {"cell": {"a": 14.251, "b": 4.104, "c": 7.029, "beta": 118.2}, "sites": [["Ag", "2a", 0, 0, 0], ["Y", "2d", 0, 0.5, 0.5], ["Br", "4i", 0.1328, 0, 0.4846], ["Br", "4i", 0.3795, 0, 0.0559]], "relaxed_in": "r²SCAN+rVV10", "before_relaxation": {"source": "a calculated one from the Alexandria database", "space_group": "C2/m", "cell": {"a": 15.626, "b": 4.149, "c": 7.384, "beta": 116.71}, "sites": [["Ag", "2a", 0, 0, 0], ["Y", "2d", 0, 0.5, 0.5], ["Br", "4i", 0.1218, 0, 0.4857], ["Br", "4i", 0.3973, 0, 0.0776]]}}, "notes_on_the_results": {"notes": ["DFT reaches this structure both by itself and after a learned potential has taken the relaxation's first steps. No distortion of lower symmetry was looked for, except any that an order of spins or orbitals brings, so the crystal may be unstable against one.", "Through its 6 Br, Ag shares edges with 2 Ag and 4 Y. Through its 6 Br, Y shares edges with 4 Ag and 2 Y.", "The strongest bonds, judged by their lengths, form layers, and the shortest contact between those is Br–Br at 3.84 Å.", "No moments survive from a start with parallel spins.", "The band gap is direct, at the zone-boundary point k = (1, 0, −0.5). The conduction bands are as low at the zone-boundary point k = (1, 0, 0), to within 0.01 eV. Here k is in the reciprocal axes of the conventional cell."]}, "run_times": {"relaxation_and_ground_state": ["The learned potential PET-MAD, first guess at the structure, which DFT may not use (6 atoms): 10 s on 4 vCPUs (AMD EPYC).", "r²SCAN+rVV10 single point, 2 runs (6 atoms, 48 k-points, spin-polarised): 14 to 15 s each on 4 vCPUs (Intel Xeon).", "r²SCAN+rVV10 relaxation, 3 runs (6 atoms): from 14 s (36 k-points, 6 steps) to 17 s (48 k-points, 7 steps) on 4 vCPUs (Intel Xeon), summing to 45 s.", "r²SCAN+rVV10 relaxation (6 atoms, 225 k-points, 2 steps): 7 s on 16 vCPUs (Intel Xeon).", "r²SCAN+rVV10 single point with band energies, 2 runs (6 atoms, 48 k-points): 13 s (bands at 22 k-points) and 17 s (bands at 106 k-points) on 4 vCPUs (Intel Xeon).", "Together these used 9.5 vCPU-minutes."]}}